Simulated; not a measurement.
{"layers_of": "N(CH3)2", "formula": "C2H6N", "series": "Only the coverage changes.", "face": "ZrSi₂(021)", "about": "Part of a network of reactions for the thermal atomic layer deposition of ZrSi2 on itself. The slab was cut from the crystal at rev-vdW-DF2's lattice (a = 3.698, b = 14.789, c = 3.674 Å), and is 8.9 Å thick, with its lowest 56% of atoms held and Si outermost. In rev-vdW-DF2 it had the lowest surface energy, by only 2.8%, of 36 endings of 9 low-index faces that aren't polar, each in its smallest cell, at chemical potentials midway between those of the film's equilibria with its two neighbouring solids. In rev-vdW-DF2's tests of this slab with Cl, CO and an adatom, a finer k-mesh than the energies' moved an energy of adsorption by up to 0.02 eV (1.3%), a wider cell (where the site was the same) by 0.03 eV (2.3%), and more held layers by 0.10 eV (7.1%), where the percentages are of those energies' mean size. By rev-vdW-DF2's static energies this ending would take up more Si even at the film's Si-poor limit, so a lone fragment here binds to a face that would probably be partly covered.", "method": "Plane-wave PAW DFT in our DFT code. rev-vdW-DF2 made the structures and vibrations, from starts that learned potentials proposed, and r²SCAN+rVV10, optB88-vdW and RPBE are single points on those structures. optB88-vdW is close kin to rev-vdW-DF2, so their agreement shows little. RPBE has no dispersion, so it binds large fragments too weakly, to the slab and to each other. A star marks what is adsorbed. Energies are electronic, with no zero-point energy unless they say so. PET-MAD ran with D3 dispersion. The slab is Zr18Si36, with its lowest 30 atoms held, in a cell of 0.92 nm² by 27.5 Å, with a dipole correction. Its k-mesh is 2×2 shifted for structures and 3×3 for energies, which are extrapolated from a Gaussian smearing of 0.2 eV. Each energy had a search for lower electronic states. rev-vdW-DF2's also tested for a magnet, and the other methods have spin only where it found one. Each layer is the lowest that was found with every copy whole and touching the slab, and with no atom of the slab over about 1.8 Å from its site. It has to repeat with the cell, so an order that doesn't fit is missed. Copies may not come within bonding distance, of about 1.25 single bonds, except by metal, Si or B atoms, or as bare P. Nothing here tests a layer against breaking up, or against a compound of the film.", "known_errors": ["Against 9 binding energies of H, O and small molecules on Ru, Rh and Ir, derived from measurements, the mean absolute error was 0.33 eV (29% of the mean size) in rev-vdW-DF2, 0.49 (43%) in r²SCAN+rVV10, 0.33 (29%) in optB88-vdW and 0.29 (25%) in RPBE. In rev-vdW-DF2, all of them were too strong. RPBE's error is mostly that of NH₃ and two alkanes, which it binds too weakly or not at all. In rev-vdW-DF2, 7 differences between them of over 0.2 eV (0.61 on average) were 25% off, and 100% had the right sign. So rev-vdW-DF2 missed our pass mark (0.2 eV and 25%, with differences under 50% off and 85% right in sign). Trends between faces are barely tested. No measured case had a halogen, a precursor or a large ligand, or was on Mo or a compound.", "Against the 7 densest layers seen in vacuum on Ru and Rh, the mean absolute error was 0.10 of a layer (17% of the mean size) in rev-vdW-DF2, 0.14 (23%) in r²SCAN+rVV10, 0.10 (17%) in optB88-vdW and 0.08 (14%) in RPBE. Ours end where one more molecule binds by under 30 kT, partly at assumed temperatures, and Cl's and Br's were 56% and 31% too dense in rev-vdW-DF2, though slow sticking may limit the measured ones. Against 2 measured falls of binding with coverage on Ru, the mean absolute error was 0.18 eV (41% of the mean size) in rev-vdW-DF2, 0.15 (34%) in r²SCAN+rVV10, 0.18 (40%) in optB88-vdW and 0.07 (16%) in RPBE. So rev-vdW-DF2 met our pass mark (20% in the layers, and 0.2 eV and 50% in the falls). No measured case was of a large ligand, or on Mo or a compound.", "For 42 random fragments and faces, a search twice as long from another seed differed by 0.010 eV a copy on average over 216 counts (4% of their mean change with coverage), and 0.24 at worst, where no atom of the slab had moved by over 0.8 Å. Where one had, it was 0.037 eV a copy on average over 69 counts (11% of their mean change with coverage), and 0.23 at worst.", "In 54 random cases with no spin in the narrower cells, VASP's r²SCAN+rVV10 gave the changes in a copy's mean energy with coverage within 0.011 eV of this program's on average (2.4% of their mean size), and 0.05 eV at worst."], "search": "At each count the learned potential PET-MAD began 64 to 96 relaxations, of ordered and random arrangements and of changes to the lowest. Another learned potential also ranked the lowest, with short anneals. DFT relaxed up to 4 of each count, and a lower one may exist.", "reaction": "2 CH4(g) + NH3(g) → N(CH3)2* + 2.5 H2(g)", "how_to_read": "A further copy's energy is the mean for those added since the row before. Structures have z from the clean slab's highest atom, and leave out H. Distances between copies leave out H.", "clean_face_in_rev-vdW-DF2": {"sides_Å": [[9.95, 0.0], [-3.76, 9.21]], "repeats_of_its_smallest_cell": 3, "work_function_eV": 4.95, "highest_atoms_Å": "Si 7.22 1.83 -2.34; Si -0.66 4.90 -2.34; Si 1.40 7.97 -2.34; Si 4.32 6.01 -1.93; Si -3.57 9.08 -1.93; Si 2.26 2.94 -1.93; Zr 6.62 4.46 -1.29; Zr -1.27 7.53 -1.29; Zr 4.56 1.40 -1.29; Zr -0.40 2.49 -1.06; Zr 1.67 5.56 -1.06; Zr 3.73 8.63 -1.06; Si 3.88 4.08 -0.41; Si 5.93 7.15 -0.41; Si 1.81 1.01 -0.41; Si 7.02 1.96 0.00; Si -0.86 5.03 0.00; Si 1.20 8.10 0.00"}, "layers": [{"copies": 1, "per_nm²": 1.1, "each_further_copy_eV": {"rev-vdW-DF2": 0.46, "r²SCAN+rVV10": 0.63, "optB88-vdW": 0.42, "RPBE": 1.7, "range": "1.28 eV, 160% of their mean size (0.21 eV without RPBE)", "signs": "agree"}, "in_rev-vdW-DF2": {"copies_by_their_bonds": {"N to 1 Si and 1 Zr": 1}, "bonds_to_the_slab_Å": {"N–Si": "1.85", "N–Zr": "2.42"}, "mean_bader_charge_e": -0.77, "work_function_eV": 4.26, "largest_move_of_a_slab_atom_Å": 0.16, "structure_Å": "C 1.55 2.62 1.76; N 0.89 1.63 0.87; C 0.23 0.65 1.76"}}, {"copies": 2, "per_nm²": 2.2, "each_further_copy_eV": {"rev-vdW-DF2": 1.29, "r²SCAN+rVV10": 1.46, "optB88-vdW": 1.2, "RPBE": 2.49, "range": "1.29 eV, 80% of their mean size (0.26 eV without RPBE)", "signs": "agree"}, "mean_of_all_copies_eV": {"rev-vdW-DF2": 0.88, "r²SCAN+rVV10": 1.04, "optB88-vdW": 0.81, "RPBE": 2.09}, "in_rev-vdW-DF2": {"copies_by_their_bonds": {"N to 1 Si": 1, "N to 1 Si and 1 Zr": 1}, "bonds_to_the_slab_Å": {"N–Si": "1.76 to 1.86", "N–Zr": "2.40"}, "to_the_nearest_other_copy_Å": "3.24", "mean_bader_charge_e": -0.77, "work_function_eV": 3.77, "largest_move_of_a_slab_atom_Å": 0.18, "structure_Å": "C 6.79 6.53 2.27; N 5.77 6.80 1.27; C 4.47 6.97 1.89; C 1.55 2.67 1.76; N 0.90 1.70 0.86; C 0.20 0.74 1.73"}}, {"copies": 3, "per_nm²": 3.3, "each_further_copy_eV": {"rev-vdW-DF2": 1.32, "r²SCAN+rVV10": 1.55, "optB88-vdW": 1.2, "RPBE": 2.38, "range": "1.18 eV, 73% of their mean size (0.35 eV without RPBE)", "signs": "agree"}, "mean_of_all_copies_eV": {"rev-vdW-DF2": 1.02, "r²SCAN+rVV10": 1.21, "optB88-vdW": 0.94, "RPBE": 2.19}, "in_rev-vdW-DF2": {"copies_by_their_bonds": {"N to 1 Si": 2, "N to 1 Si and 1 Zr": 1}, "bonds_to_the_slab_Å": {"N–Si": "1.76 to 1.87", "N–Zr": "2.40"}, "to_the_nearest_other_copy_Å": "3.24 to 3.60", "mean_bader_charge_e": -0.76, "work_function_eV": 3.54, "largest_move_of_a_slab_atom_Å": 0.2, "structure_Å": "C 6.42 3.31 2.52; N 6.78 2.08 1.85; C 6.84 0.94 2.73; C 3.57 5.80 1.75; N 2.96 4.78 0.87; C 2.24 3.84 1.75; C -3.36 10.01 1.94; N -2.07 9.89 1.28; C -1.01 9.68 2.25"}}, {"copies": 4, "per_nm²": 4.4, "each_further_copy_eV": {"rev-vdW-DF2": 1.59, "r²SCAN+rVV10": 1.8, "optB88-vdW": 1.46, "RPBE": 2.98, "range": "1.52 eV, 78% of their mean size (0.34 eV without RPBE)", "signs": "agree"}, "mean_of_all_copies_eV": {"rev-vdW-DF2": 1.17, "r²SCAN+rVV10": 1.36, "optB88-vdW": 1.07, "RPBE": 2.39}, "in_rev-vdW-DF2": {"copies_by_their_bonds": {"N to 1 Si": 3, "N to 1 Si and 1 Zr": 1}, "bonds_to_the_slab_Å": {"N–Si": "1.77 to 1.87", "N–Zr": "2.41"}, "to_the_nearest_other_copy_Å": "3.29 to 3.30", "mean_bader_charge_e": -0.76, "work_function_eV": 3.4, "largest_move_of_a_slab_atom_Å": 0.22, "structure_Å": "C -1.02 4.17 2.88; N -1.24 5.18 1.87; C -1.59 6.46 2.45; C 0.48 0.62 1.97; N 1.75 0.72 1.27; C 2.86 0.72 2.21; C 6.79 0.74 2.65; N 6.65 1.94 1.85; C 5.88 2.98 2.50; C 2.25 3.94 1.78; N 3.00 4.82 0.87; C 3.61 5.86 1.72"}}, {"copies": 5, "per_nm²": 5.5, "each_further_copy_eV": {"rev-vdW-DF2": 2.29, "r²SCAN+rVV10": 2.39, "optB88-vdW": 2.24, "RPBE": 4.29, "range": "2.05 eV, 73% of their mean size (0.15 eV without RPBE)", "signs": "agree"}, "mean_of_all_copies_eV": {"rev-vdW-DF2": 1.39, "r²SCAN+rVV10": 1.56, "optB88-vdW": 1.3, "RPBE": 2.77}, "in_rev-vdW-DF2": {"copies_by_their_bonds": {"N to 1 Si": 3, "N to 1 Si and 1 Zr": 1, "C to 1 Zr; H to 1 Zr; N to 1 Si": 1}, "bonds_to_the_slab_Å": {"C–Zr": "2.70", "H–Zr": "2.30", "N–Si": "1.76 to 1.86", "N–Zr": "2.40"}, "to_the_nearest_other_copy_Å": "2.95 to 3.22", "mean_bader_charge_e": -0.77, "work_function_eV": 3.2, "largest_move_of_a_slab_atom_Å": 0.31, "structure_Å": "C 0.30 0.80 1.80; N 0.92 1.69 0.81; C 1.50 2.79 1.57; C -0.45 8.77 2.35; N 0.87 8.74 1.76; C 1.88 9.20 2.70; C 4.44 7.84 1.41; N 5.67 7.14 1.18; C 6.41 6.74 2.36; C 4.79 3.31 2.27; N 4.13 4.21 1.35; C 3.27 5.10 2.09; C -1.73 3.94 2.72; N -0.91 4.88 1.99; C -0.07 5.62 2.90"}}, {"copies": 6, "per_nm²": 6.6, "mean_of_all_copies_eV": {"rev-vdW-DF2": 1.83, "r²SCAN+rVV10": 2.01, "optB88-vdW": 1.74, "RPBE": 3.28}, "in_rev-vdW-DF2": {"copies_by_their_bonds": {"N to 1 Si": 3, "C to 1 Zr; H to 1 Zr; N to 1 Si": 1, "C to 1 Zr; H to 1 Zr; N to 1 Si and 1 Zr": 1, "C to 1 Zr; H to 1 Zr (×2); N to 1 Si": 1}, "bonds_to_the_slab_Å": {"C–Zr": "2.58 to 2.72", "H–Zr": "2.20 to 2.28", "N–Si": "1.77 to 1.85", "N–Zr": "2.42"}, "to_the_nearest_other_copy_Å": "2.94 to 3.07", "mean_bader_charge_e": -0.79, "work_function_eV": 2.96, "largest_move_of_a_slab_atom_Å": 1.65, "structure_Å": "C 4.13 3.51 2.37; N 3.80 4.27 1.20; C 2.97 5.40 1.45; C 0.21 5.02 3.47; N -0.37 6.10 2.68; C -1.17 6.91 3.58; C 0.92 0.64 1.95; N 0.86 1.49 0.76; C 0.76 2.85 1.22; C 2.00 7.95 3.18; N 1.38 8.68 2.08; C 0.46 9.66 2.61; C 7.32 1.76 3.04; N 7.08 2.46 1.80; C 7.17 3.89 1.96; C 4.65 8.38 1.27; N 5.58 7.32 1.12; C 5.95 6.67 2.35"}}, {"copies": 7, "per_nm²": 7.6, "mean_of_all_copies_eV": {"rev-vdW-DF2": 2.39, "r²SCAN+rVV10": 2.59, "optB88-vdW": 2.32, "RPBE": 3.98}, "in_rev-vdW-DF2": {"copies_by_their_bonds": {"C to 1 Zr; H to 1 Zr; N to 1 Si": 2, "N to 1 Si": 2, "C to 1 Zr; H to 1 Zr (×2); N to 1 Si": 1, "N to 1 Si and 1 Zr": 1, "C to 1 Zr; H to 1 Zr; N to 1 Si and 1 Zr": 1}, "bonds_to_the_slab_Å": {"C–Zr": "2.63 to 2.80", "H–Zr": "2.15 to 2.30", "N–Si": "1.77 to 1.88", "N–Zr": "2.40 to 2.67"}, "to_the_nearest_other_copy_Å": "2.78 to 3.00", "mean_bader_charge_e": -0.8, "work_function_eV": 2.96, "largest_move_of_a_slab_atom_Å": 1.16, "structure_Å": "C -1.25 8.10 1.20; N -1.82 9.39 1.32; C -2.14 9.76 2.70; C 2.90 7.78 3.52; N 1.99 8.54 2.67; C 0.94 8.98 3.57; C 7.87 1.47 3.48; N 8.06 1.81 2.08; C 9.41 2.17 1.73; C 0.34 5.95 2.65; N -0.71 5.19 2.05; C -1.39 4.57 3.17; C 5.05 8.38 1.26; N 5.91 7.27 1.09; C 6.40 6.68 2.31; C 2.10 3.62 1.49; N 2.91 4.54 0.69; C 3.42 5.57 1.57; C 6.08 3.95 1.15; N 5.66 2.58 0.88; C 4.82 2.25 2.04"}}], "denser_layers": "The search stopped once further copies bound over 3.5 eV more weakly than a lone one on PET-MAD. Beyond 5 in the cell further copies bind over 3.5 eV more weakly than a lone one in rev-vdW-DF2, so those rows are forced packings. A real layer may saturate well before that, or take up more by rebuilding the face further.", "whether_the_methods_agree_on_further_copies": {"margin_eV": 0.05, "on_each_member's_sign": {"agree": 5, "disagree": 0}, "on_each_pair's_order": {"agree": 9, "disagree": 1}}, "doubts": ["Some of these results are doubtful; see the notes after them."], "notes_on_the_results": {"doubts": ["With 6, 7 in the cell, atoms of the slab move by up to 1.6 Å, which the listed structures don't show. So those energies include a lifting of atoms or a rebuilding of the face, which wasn't searched for itself. They can lie several eV a cell above the lowest, so no further copy's energy is listed between such a row and the next."]}, "run_times": ["a search for a fragment's layers with the learned potential PET-MAD (117 atoms): 5,074 s on 16 vCPUs (Intel Xeon).", "anneals by molecular dynamics, and relaxations with a learned potential, and not DFT, 7 runs (63 to 117 atoms): 93 to 166 s each on one shared H100.", "relaxations with a learned potential, and not DFT, 7 runs (63 to 117 atoms): 1 to 3 s each on one shared H100.", "rev-vdW-DF2 relaxation of a slab in our DFT code, 27 runs (54 to 117 atoms): 18 to 229 s each on 16 vCPUs (AMD EPYC, Intel Xeon).", "rev-vdW-DF2 single point on a slab in our DFT code, with a search for lower electronic states, 9 runs (54 to 117 atoms): 10 to 478 s each on 16 vCPUs (AMD EPYC, Intel Xeon).", "r²SCAN+rVV10 single point on a slab in our DFT code, with a search for lower electronic states, 8 runs (54 to 117 atoms): 63 to 227 s each on 16 vCPUs (AMD EPYC, Intel Xeon).", "optB88-vdW single point on a slab in our DFT code, with a search for lower electronic states, 8 runs (54 to 117 atoms): 29 to 180 s each on 16 vCPUs (AMD EPYC, Intel Xeon).", "RPBE single point on a slab in our DFT code, with a search for lower electronic states, 8 runs (54 to 117 atoms): 27 to 136 s each on 16 vCPUs (AMD EPYC, Intel Xeon)."]}